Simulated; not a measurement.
{"formula": "TaNb2Mo3", "space_group": "P4/mmm", "property": "optical response and colour of a metal", "method": {"name": "r²SCAN", "program": "dft", "known_error": "In our tests on 21 metals, its reflectance near 633 nm missed the measured one by 4 percentage points in the median, but by 19 to 28 in copper, TiN and AuAl₂, and in an earlier test by 38 in VN."}, "notes": ["The spectrum is that of independent particles, without local fields or spin–orbit coupling. The free electrons' damping isn't calculated, but taken as 0.1 eV. The transitions between bands are smeared by 0.1 eV, and their lifetimes, which would smooth peaks and dips, are left out.", "A reflectance is a flat surface's at normal incidence, and the colour is that of its mirror reflection in daylight. They and ε are means over polarisations. The film is free-standing and has that mean ε, and the sunlight is AM1.5G. The sphere is far smaller than the wavelength, and a value for a range is a mean over photon energy.", "The lowest plasmon is taken as the first energy at which ε₁ rises through zero with an ε₂ under 2, or under 5 if that zero is sharp. The strongest peak of energy loss can lie far higher. Over 8 eV ε₁ often grazes zero, so the plasmon can be many eV wide, and another zero could have counted. Its energy hasn't been tested against measurement."], "values": {"unscreened_plasma_energy_of_free_electrons_eV": 7.89, "least_unscreened_plasma_energy_over_polarisations_eV": 7.41, "polarisation_of_plasmon_and_onset": "none, as they are those of the mean ε", "lowest_plasmon_eV": 10.94, "interband_onset_eV": null, "reflectance_percent": {"450 nm": 55, "550 nm": 52, "633 nm": 56, "650 nm": 58}, "permittivity_at_633_nm": {"ε1": -3.4, "ε2": 18}, "interband_ε2": {"0.5 eV": 52, "0.75 eV": 33, "1 eV": 28, "1.25 eV": 29, "1.5 eV": 25, "2 eV": 18, "3 eV": 21, "5 eV": 19}, "plasmonic_quality_−ε1/ε2_at_633_nm": 0.18, "colour_CIELAB": {"L*": 78, "a*": 3, "b*": -1, "C*": 4}, "sunlight_absorbed_by_an_opaque_piece_percent": 33, "daylight_through_a_10_nm_film_percent": 23, "width_of_hyperbolic_range_eV": 0.0, "absorption_of_a_small_sphere_in_water_um2_per_um3": {"400 to 700 nm": 12, "700 to 1350 nm": 3.9}, "mean_interband_ε2_from_800_to_2500_nm": 32}, "structure": {"cell": {"a": 3.217, "c": 9.659}, "sites": [["Ta", "1a", 0, 0, 0], ["Nb", "2g", 0, 0, 0.3331], ["Mo", "1d", 0.5, 0.5, 0.5], ["Mo", "2h", 0.5, 0.5, 0.1669]], "relaxed_in": "r²SCAN", "starting_structure": "a calculated one from the Open Quantum Materials Database"}, "ground_state": {"method": "r²SCAN", "program": "dft", "energy_above_hull_meV_per_atom": 2, "magnetic_order": "none"}, "notes_on_the_results": {"notes": ["The free electrons' plasma energy is 7.89 eV (8.1 across c and 7.4 along c). The mean ε₁ first rises through zero at 2.16 eV, but with an ε₂ of 19 that is too damped to count as a plasmon. The lowest zero that is sharp, or has little loss, is the plasmon at 10.94 eV.", "Up to 8 eV, the mean ε₂ of the transitions between bands has local peaks of 23 at 2.7 eV and 25 at 4.1 eV. It is already over 1 at 0.3 eV, the lowest energy that is looked at, so no onset is given. A clear window, in which it stays under 1 just above the plasmon, is looked for only where the plasmon lies under 5 eV.", "The absorption of a small sphere of it in water has no strong, clear peak between 0.5 and 5 eV, but rises to 27 μm² per μm³ by 5 eV. The sphere's plasmon needs ε₁ near −3.5 and a small ε₂."]}, "run_times": {"this_property": ["r²SCAN single point with independent-particle optics (6 atoms, 588 k-points, 147-point k-mesh for the optics, 103 bands, k·p interpolation between the k-points): 74 s on 4 vCPUs (AMD EPYC)."]}}